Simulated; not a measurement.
{"property": "core-level binding energies and their shifts (XPS)", "surface": "bare Cu(100)", "species": "What this step leaves on the surface.", "step": "Dissociative adsorption, on bare Cu(100): SiMe₃(NMe₂) dissociates at its bond to NMe₂", "equation": "SiMe₃(NMe₂) → SiMe₃* + NMe₂*", "notation": "A star marks what is bound to the surface. Me is methyl and NMe₂ is dimethylamido.", "molecules": ["SiMe₃(NMe₂), (dimethylamino)trimethylsilane (DMATMS)"], "structure_from": "r²SCAN+rVV10 in our DFT code relaxed it, after a search with a learned potential. In that functional the step's energy is -0.82 eV, where a negative one is downhill. That doesn't show that the step occurs, and the product may have lower forms.", "series": ["Core levels after a step on several surfaces: SiMe₃(NMe₂) dissociates at its bond to NMe₂, changing the surface"], "slab": "The slab was cut from the bulk crystal, with 4 atomic layers. The lowest 2 are held at the bulk's places. Here its cell has 64 Cu, Si, 5 C, 15 H and N in all, on 1.01 nm², which makes 0.99 of the added species per nm².", "definition": "A binding energy is the energy that takes one electron out of that atom's core shell, with the other electrons relaxed and the nuclei held, as in the main line of an X-ray photoelectron spectrum (XPS). It counts from the Fermi level. For a shift from a gas, the clean face's work function is added. A shift is this line less the other, so that a positive one is a higher binding energy. Its initial-state part is the change in the depth of the shell's Kohn–Sham level without a hole, and its final-state part is the rest, which is negative where the hole is better screened. Satellites, multiplets and vibrations are left out.", "method": "Plane-wave PAW DFT in VASP 6.6.1, in r²SCAN, RPBE and PBEsol, all on that one structure, with a cutoff of 450 eV, real-space projectors, Gaussian smearing of 0.15 eV, a shifted 4×4 mesh, and the Coulomb kernel cut off across the vacuum. The PAW files are Cu, Si_GW, C, H and N_GW. Each energy is the difference of two self-consistent total energies, with and without the hole (ΔSCF). The hole is spherical and has no spin, and the rest of the core is frozen. The runs have no spin. The electron goes to the Fermi level. Our own classical correction, for a charge and its mirror image with the calculated dipole, takes out the repulsion of the hole's periodic images. Charges are Bader's, from critic2, and count the hole's own. They're only a rough guide to a shift, since a hole makes its atom's basin swell, and the border between two atoms of one element moves easily. So a species' gain of Bader electrons overstates what the hole draws from the slab, most of all where its atom is bonded to the surface. A bond here is a distance within about 0.4 Å of the sum of two covalent radii. For H that is 0.3 Å, so a line's fragment may be named without an H that bridges to the surface.", "scale": "The calculation gives only differences, so each functional is made to match one measured line of each element, which no shift depends on: Si 2p3/2 at 107.1 eV in SiH4 gas (our estimate from the 107.3 eV that Ozaki et al., 2016 give for Si 2p, which we take for the doublet's centre); N 1s at 405.52 eV in NH3 gas (as given by Jana and Herbert, 2023); C 1s at 290.84 eV in CH4 gas (as given by Wang and Chong, 2025); Cu 2p3/2 at 932.7 eV from the Fermi level in copper (as given by the X-Ray Data Booklet).", "known_errors": "Our lab check was on faces of metals, clean and with atoms or small molecules. r²SCAN missed 19 measured shifts of the substrate's own top atoms by 0.07 eV on average, or 20% of their mean size (RPBE by 0.06 eV and PBEsol by 0.06 eV), and by 0.1 at most, and had the right sign in 15 of the 15 of 0.2 eV or more. It missed 34 binding energies by 0.20 eV on average, or 0.05% (RPBE by 0.26 eV and PBEsol by 0.27 eV), and by 0.7 at most. In a change of those from one species or surface to another it missed by 0.29 eV, or 23% of the changes' mean size. That met our own marks. It had no case like this one, with such a species on this sort of substrate, so these values' errors may be larger. On the molecules by which we chose the PAW files, r²SCAN's shifts differed on average from those of all-electron PySCF, whose whole core relaxes, by 0.18 eV for Si (7%; 6 molecules; 0.11 eV in the final-state part alone), 0.04 eV for N (1%; 8 molecules; 0.02 eV in the final-state part alone), 0.05 eV for C (1%; 10 molecules; 0.03 eV in the final-state part alone) and 0.09 eV for Cu (16%; 3 molecules; 0.10 eV in the final-state part alone). In tests on Al, Cu or Ru, a line moved by 0.02 eV on average and 0.07 at most with the holes twice as far apart, at the same coverage (6 holes, in PBEsol); by 0.01 eV on average and 0.02 at most with a finer k-mesh (6 holes, in PBEsol); by 0.04 eV on average and 0.14 at most with a cutoff of 600 eV and exact projectors (6 holes, in r²SCAN). At the top of a tall species the holes' distance moved one by 0.11 eV. No thicker slab of a metal was tested. No shift of a surface species from a free molecule was checked against measurements, and such a one also has the error of the face's vacuum level. The lines are for this coverage, and include the field of the species in the other cells. In three PBEsol tests outside metals, a quarter of the coverage moved a line by 0.14 to 0.37 eV, or 14 to 27% of the species' change to the vacuum level. A line also depends on its structure: bonds 0.02 Å shorter moved one molecule's Hf 4f by 0.22 eV.", "substrate": {"about": "Its own lines are of a hole in a supercell of 64 atoms of the bulk crystal, at the slab's calculated lattice. The scales' crystals have lattices of their own, so even a pure metal's line can differ a little from the one that sets its scale.", "binding_energy_eV": {"Cu 2p3/2": {"r²SCAN": 932.8, "RPBE": 932.81, "PBEsol": 932.81}}, "clean_face's_work_function_eV": {"r²SCAN": 4.59, "RPBE": 4.37, "PBEsol": 4.68}, "work_function_with_the_species_in_r²SCAN_eV": 3.9}, "lines": [{"line": "Si 2p3/2", "atom": "Si1", "which_is": "Si in C3H9Si, bonded to 3 C, and to 2 Cu of the surface", "atoms_like_it_with_itself": 1, "bond_lengths_ang": {"C": [1.9, 1.9, 1.9], "surface Cu": [2.45, 2.56]}, "height_over_the_clean_face's_outermost_heavy_atom_ang": 2.1, "binding_energy_eV": {"r²SCAN": 99.6, "RPBE": 99.65, "PBEsol": 99.69}, "shifts": [{"from": "free SiMe3(NMe2)'s Si bonded to N and 3 C", "eV": {"r²SCAN": -1.67, "RPBE": -1.76, "PBEsol": -1.49}, "initial-state_part_in_r²SCAN_eV": 1.13, "final-state_part_in_r²SCAN_eV": -2.8}], "in_r²SCAN": {"bader_charge_without_and_with_the_hole_e": [2.01, 1.12], "species'_gain_of_bader_electrons_with_the_hole": 0.89, "correction_for_the_hole's_images_already_included_eV": -0.02}}, {"line": "N 1s", "atom": "N2", "which_is": "N in C2H6N, bonded to 2 C, and to 2 Cu of the surface", "atoms_like_it_with_itself": 1, "bond_lengths_ang": {"C": [1.46, 1.46], "surface Cu": [1.99, 2.0]}, "height_over_the_clean_face's_outermost_heavy_atom_ang": 1.7, "binding_energy_eV": {"r²SCAN": 397.73, "RPBE": 397.8, "PBEsol": 397.95}, "shifts": [{"from": "free SiMe3(NMe2)'s N bonded to 2 C and Si", "eV": {"r²SCAN": -1.42, "RPBE": -1.52, "PBEsol": -1.26}, "initial-state_part_in_r²SCAN_eV": 1.63, "final-state_part_in_r²SCAN_eV": -3.05}], "in_r²SCAN": {"bader_charge_without_and_with_the_hole_e": [-1.14, -1.15], "species'_gain_of_bader_electrons_with_the_hole": 0.62, "correction_for_the_hole's_images_already_included_eV": -0.02}}, {"line": "C 1s", "atom": "C3", "which_is": "C in C2H6N, bonded to 3 H and N", "atoms_like_it_with_itself": 2, "bond_lengths_ang": {"H": [1.1, 1.1, 1.1], "N": [1.46]}, "height_over_the_clean_face's_outermost_heavy_atom_ang": 2.6, "binding_energy_eV": {"r²SCAN": 285.01, "RPBE": 285.0, "PBEsol": 284.95}, "shifts": [{"from": "free SiMe3(NMe2)'s C bonded to 3 H and N", "eV": {"r²SCAN": -1.57, "RPBE": -1.71, "PBEsol": -1.52}, "initial-state_part_in_r²SCAN_eV": 0.88, "final-state_part_in_r²SCAN_eV": -2.45}], "in_r²SCAN": {"bader_charge_without_and_with_the_hole_e": [0.36, -0.76], "species'_gain_of_bader_electrons_with_the_hole": 0.54, "correction_for_the_hole's_images_already_included_eV": -0.04}}, {"line": "C 1s", "atom": "C4", "which_is": "C in C3H9Si, bonded to 3 H and Si", "atoms_like_it_with_itself": 3, "bond_lengths_ang": {"H": [1.09, 1.09, 1.1], "Si": [1.9]}, "height_over_the_clean_face's_outermost_heavy_atom_ang": 3.0, "binding_energy_eV": {"r²SCAN": 283.77, "RPBE": 283.8, "PBEsol": 283.76}, "shifts": [{"from": "free SiMe3(NMe2)'s C bonded to 3 H and Si", "eV": {"r²SCAN": -1.32, "RPBE": -1.48, "PBEsol": -1.3}, "initial-state_part_in_r²SCAN_eV": 0.98, "final-state_part_in_r²SCAN_eV": -2.3}], "in_r²SCAN": {"bader_charge_without_and_with_the_hole_e": [-0.76, -1.39], "species'_gain_of_bader_electrons_with_the_hole": 0.55, "range_of_the_like_atoms'_initial-state_shifts_from_this_one_eV": [-0.04, 0.08], "correction_for_the_hole's_images_already_included_eV": -0.06}}, {"line": "Cu 2p3/2", "atom": "Cu5", "which_is": "surface Cu bonded to 8 Cu, and to N of the species", "atoms_like_it_with_itself": 2, "bond_lengths_ang": {"Cu": "2.54 to 2.60", "species N": [2.0]}, "height_over_the_clean_face's_outermost_heavy_atom_ang": 0.2, "binding_energy_eV": {"r²SCAN": 932.38, "RPBE": 932.39, "PBEsol": 932.4}, "shifts": [{"from": "the substrate's own line", "eV": {"r²SCAN": -0.43, "RPBE": -0.42, "PBEsol": -0.42}, "initial-state_part_in_r²SCAN_eV": -0.4, "final-state_part_in_r²SCAN_eV": -0.03}], "in_r²SCAN": {"bader_charge_without_and_with_the_hole_e": [0.21, 0.69], "range_of_the_like_atoms'_initial-state_shifts_from_this_one_eV": [0.0, 0.05], "correction_for_the_hole's_images_already_included_eV": 0.0}}, {"line": "Cu 2p3/2", "atom": "Cu6", "which_is": "surface Cu bonded to 8 Cu, and to Si of the species", "atoms_like_it_with_itself": 2, "bond_lengths_ang": {"Cu": "2.43 to 2.57", "species Si": [2.56]}, "height_over_the_clean_face's_outermost_heavy_atom_ang": 0.1, "binding_energy_eV": {"r²SCAN": 932.7, "RPBE": 932.69, "PBEsol": 932.69}, "shifts": [{"from": "the substrate's own line", "eV": {"r²SCAN": -0.1, "RPBE": -0.12, "PBEsol": -0.12}, "initial-state_part_in_r²SCAN_eV": -0.27, "final-state_part_in_r²SCAN_eV": 0.17}], "in_r²SCAN": {"bader_charge_without_and_with_the_hole_e": [0.01, 0.5], "range_of_the_like_atoms'_initial-state_shifts_from_this_one_eV": [0.0, 0.16], "correction_for_the_hole's_images_already_included_eV": 0.0}}], "agreement_of_the_functionals": {"shifts_whose_sign_they_agree_on": 6, "shifts_whose_sign_they_disagree_on": 0, "their_mean_span": "0.16 eV, or 15% of the shifts' mean size"}, "clean_face's_top_atoms'_binding_energies_in_r²SCAN_eV": ["Cu bonded to 8 Cu, 0.0 Å deep: 932.43", "Cu bonded to 12 Cu, 1.7 Å deep: 932.76"], "structure": {"about": "In Å, with z along the outward normal. The atoms with lines are numbered, and the rest of the species and the slab's nearest atoms follow.", "cell_ang": [[10.07, 0.0, 0.0], [0.0, 10.07, 0.0], [0.0, 0.0, 20.0]], "atoms": ["Si1 0.00 0.00 0.00", "N2 4.55 1.15 -0.46", "C3 4.50 -0.02 0.42", "C4 0.77 -1.54 0.81", "Cu5 3.24 1.14 -1.98", "Cu6 0.69 -1.34 -2.07", "C -1.77 0.03 0.69", "H -2.34 -0.87 0.42", "H -1.70 0.07 1.78", "H -2.35 0.89 0.35", "H 0.69 -1.39 1.90", "H 1.82 -1.69 0.57", "H 0.23 -2.46 0.56", "C 0.85 1.47 0.85", "H 1.89 1.59 0.55", "H 0.82 1.30 1.93", "H 0.33 2.41 0.63", "C 4.67 2.33 0.39", "H 4.68 3.25 -0.21", "H 5.61 2.30 0.97", "H 3.84 2.41 1.10", "H 4.42 -0.95 -0.16", "H 3.64 0.03 1.10", "H 5.41 -0.08 1.04", "Cu 5.80 1.10 -2.00", "Cu 5.79 3.68 -2.17", "Cu 3.23 -1.43 -2.17", "Cu 0.71 1.09 -2.08", "Cu 5.77 -1.45 -2.18", "Cu 3.22 3.69 -2.17", "Cu -1.80 -1.41 -2.14", "Cu -0.53 -0.14 -3.91", "Cu -0.52 -2.65 -3.87", "Cu 2.01 -0.11 -3.85", "Cu 2.00 2.35 -3.83", "Cu 1.96 -2.63 -3.87", "Cu -1.75 1.11 -2.11", "Cu 0.73 -3.91 -2.15", "Cu 4.50 2.37 -3.86", "Cu 4.50 -0.12 -3.86", "Cu 0.72 3.64 -2.15", "Cu -1.79 -3.92 -2.14"]}, "run_times": ["the ground state of a slab in VASP, in PBEsol and then RPBE and then r²SCAN (86 atoms): 1,874 s on 16 vCPUs (AMD EPYC).", "a core hole of a slab in VASP, in PBEsol and then RPBE and then r²SCAN, 6 runs (86 atoms): 1,646 to 2,789 s each on 16 vCPUs (AMD EPYC)."]}